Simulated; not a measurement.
{"formula": "V2O3(OH)3", "space_group": "P-1", "property": "band gap", "method": {"name": "HSE06, without phonons or spin–orbit coupling", "program": "dft", "known_error": "In our tests on seven magnetic oxides of Ti or V, HSE06's gap was 0.9 to 2.2 eV wider than the measured one."}, "notes": ["HSE06 can hold up moments and open a false gap in a compound that is really a metal, as many with one d electron or a mixed valence are.", "Coordinates of k are in the reciprocal axes of the conventional cell.", "The remaining notes are on the crystal's structure and ground state.", "r²SCAN+U can choose the wrong magnetic order, or give one to a crystal that really has none.", "A U can give moments to a compound with one d electron that really has none, as it does the metal SrVO₃, and VO₂, whose ions really pair.", "With a U, an order of the d orbitals can distort a crystal far more than it really does."], "caution": "The crystal's structure or ground state is in some doubt; see the notes after the results.", "values": {"band_gap_eV": 1.41, "gap_type": "direct", "valence_top_at": "zone-boundary point k = (0.5, 0, 0)", "conduction_bottom_at": "zone-boundary point k = (0.5, 0, 0)", "least_direct_gap_eV": 1.41, "sizes_of_the_largest_moments_within_atomic_spheres_μB": {"V": 0.75, "O": 0.14}}, "structure": {"cell": {"a": 9.034, "b": 9.848, "c": 10.194, "alpha": 77.94, "beta": 89.32, "gamma": 81.71}, "sites": [["V", "2i", 0.0751, 0.4964, 0.1163], ["V", "2i", 0.0895, 0.4855, 0.6136], ["V", "2i", 0.1485, 0.975, 0.2569], ["V", "2i", 0.1646, 0.9695, 0.7661], ["V", "2i", 0.3447, 0.0287, 0.4822], ["V", "2i", 0.3486, 0.0223, 0.9907], ["V", "2i", 0.4117, 0.5118, 0.1329], ["V", "2i", 0.4168, 0.5138, 0.6345], ["O", "2i", 0.0078, 0.8929, 0.7163], ["O", "2i", 0.0113, 0.8879, 0.216], ["O", "2i", 0.0346, 0.6099, 0.7537], ["O", "2i", 0.0367, 0.6114, 0.2509], ["O", "2i", 0.0717, 0.3896, 0.9934], ["O", "2i", 0.077, 0.3862, 0.4979], ["O", "2i", 0.1828, 0.1071, 0.0827], ["O", "2i", 0.1853, 0.1055, 0.576], ["O", "2i", 0.2002, 0.8739, 0.9164], ["O", "2i", 0.2132, 0.8935, 0.4111], ["O", "2i", 0.2262, 0.6073, 0.0408], ["O", "2i", 0.232, 0.6107, 0.5439], ["O", "2i", 0.26, 0.3934, 0.2006], ["O", "2i", 0.2692, 0.3917, 0.71], ["O", "2i", 0.2828, 0.101, 0.8321], ["O", "2i", 0.301, 0.1252, 0.3337], ["O", "2i", 0.3134, 0.8845, 0.6737], ["O", "2i", 0.3152, 0.8913, 0.1655], ["O", "2i", 0.4198, 0.6127, 0.2499], ["O", "2i", 0.4273, 0.6159, 0.7507], ["O", "2i", 0.4614, 0.3894, 0.5011], ["O", "2i", 0.4609, 0.3915, 0.998], ["O", "2i", 0.4868, 0.1148, 0.0308], ["O", "2i", 0.4894, 0.1056, 0.5396], ["H", "2i", 0.0207, 0.7127, 0.7346], ["H", "2i", 0.0261, 0.714, 0.2305], ["H", "2i", 0.1386, 0.2033, 0.5425], ["H", "2i", 0.1395, 0.2058, 0.053], ["H", "2i", 0.2078, 0.7063, 0.9957], ["H", "2i", 0.2149, 0.7063, 0.4913], ["H", "2i", 0.2773, 0.299, 0.2567], ["H", "2i", 0.2853, 0.2945, 0.7584], ["H", "2i", 0.3625, 0.786, 0.7087], ["H", "2i", 0.3627, 0.7934, 0.1997], ["H", "2i", 0.4727, 0.2893, 0.019], ["H", "2i", 0.4776, 0.2872, 0.5249]], "relaxed_in": "r²SCAN+U (U = 1 eV on V)", "starting_structure": "a calculated one from the Alexandria database"}, "ground_state": {"method": "r²SCAN+U", "program": "dft", "energy_above_hull_meV_per_atom": 46, "band_gap_eV": 0.37, "magnetic_order": "ferrimagnetic", "kind_of_order_is_decided_in_this_method": false}, "notes_on_the_results": {"notes": ["Both edges belong to the spin of the positive moments.", "The valence bands are as high at the zone-boundary point k = (0, 0.5, 0.5), to within 0.01 eV.", "The conduction bands are as low at the zone-boundary point k = (0.5, 0, −0.5), to within 0.01 eV.", "The remaining notes are on the crystal's structure and ground state.", "The crystal's relaxation began in space group C2/c with 22 atoms in the primitive cell, and didn't keep that symmetry.", "Another structure of this formula, one from Alexandria in space group Cc, lies 9 meV per atom below the crystal.", "Against the structure on which the magnetic orders were first compared, the lowest one's relaxation strains the crystal by up to 1.1% and shifts atoms by up to 0.17 Å."]}, "run_times": {"this_property": ["HSE06 single point with band energies (88 atoms, 6 k-points, bands at 6 k-points, spin-polarised): 2.5 min on 32 vCPUs (Intel Xeon)."]}}